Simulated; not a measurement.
{"formula": "CuZn15", "space_group": "P-6m2", "property": "orbital make-up of the electronic states", "method": {"name": "r²SCAN, with Löwdin's projections of the states", "program": "our DFT code", "known_error": "In our tests on 61 crystals, our DFT code and VASP agreed within 0.05 eV on a centre and 1 point on a share nine times in ten, but another choice of orbitals often changes a share by 10 to 60% of itself, and typically moves a centre by 0.1 eV, or by 0.3 for an early metal's d and 0.7 for a metal's p."}, "notes": ["Our DFT code projects the states on free atoms' orbitals, made orthogonal by Löwdin's method, and our own script averages over energy, so counts and shares are approximate.", "A shell's centre is the mean energy of the middle 80% of its filled states, over all its element's atoms, and its marks are the means around their 10% and 90% points. Its count includes its share of the bonds, so a formally empty shell has one too.", "In our tests against measurement (in arXiv:1505.05245 and arXiv:2007.11150), r²SCAN put the d states of Zn and Cd 1.6 to 3.2 eV too high.", "Energies are from the Fermi level, and states are counted down to −12 eV, or −17 for Zn 3d. A shell may have gaps between its marks, so its centre is a mean and needn't be a level. Weight in a distant band can pull a mark far out, and the centre too.", "Densities of states are of both spins, and are converged to about 5%, except beside narrow peaks and in dips. Those at the Fermi level are averaged over about 0.1 eV, so beside a steep edge they take in its tail."], "caution": "Some of these results are doubtful; see the notes after them.", "values": {"filled_shells": {"Cu 3d": {"electrons_per_atom": 9.8, "centre_eV": -3.68, "lower_mark_eV": -4.5, "upper_mark_eV": -2.8}, "Zn 3d": {"electrons_per_atom": 10.0, "centre_eV": -8.2, "lower_mark_eV": -8.9, "upper_mark_eV": -7.6}}, "states_at_the_fermi_level_per_eV_per_atom": 0.18, "mean_states_per_eV_per_atom_in_ranges_from_the_fermi_level": {"−1.5 to 0 eV": 0.21, "−0.3 to 0 eV": 0.2, "0 to 0.3 eV": 0.17, "0 to 1.5 eV": 0.26}, "shares_at_the_fermi_level_percent": {"Zn 3d": 3, "Cu 3d": 2, "the rest": 96}, "states_at_the_fermi_level_per_eV_per_atom_of_its_element": {"Cu 3d": 0.047, "Zn 3d": 0.005}}, "structure": {"cell": {"a": 5.416, "c": 8.68}, "sites": [["Cu", "1a", 0, 0, 0], ["Zn", "1b", 0, 0, 0.5], ["Zn", "2h", "1/3", "2/3", 0.2515], ["Zn", "3j", 0.4992, 0.5008, 0], ["Zn", "3k", 0.501, 0.499, 0.5], ["Zn", "6n", 0.8349, 0.1651, 0.2459]], "relaxed_in": "r²SCAN", "starting_structure": "a calculated one from the Alexandria database"}, "ground_state": {"method": "r²SCAN", "program": "our DFT code", "energy_above_hull_meV_per_atom": 6, "magnetic_order": "none"}, "notes_on_the_results": {"notes": ["Within 1.5 eV of the Fermi level the density of states, per eV and atom and averaged over about 0.1 eV, is highest (0.34) at the upper end of that range. Within 1.5 eV of the Fermi level it is lowest (0.16) at +0.10 eV.", "The rest of the states lies in shells that aren't named, such as most elements' outer s, or in no orbital, as between the atoms. At the Fermi level it is so large that the named shells are a poor description. Most metals' empty p shells aren't projected on, so their neighbours' counts and shares take in part of that weight."]}, "run_times": {"this_property": ["Our DFT code, r²SCAN single point with density of states (16 atoms, 256 k-points, 1,568-point k-mesh for the density of states): 26 s on 16 vCPUs (AMD EPYC)."]}}